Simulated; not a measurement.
{"formula": "ScPdGe", "space_group": "P-62m", "property": "vacancy", "of": {"defect": "Sc vacancy", "charge": 0}, "method": {"name": "r²SCAN supercell, relaxed in a fixed cell", "program": "dft", "known_error": "In 25 pure metals the vacancy's energy was 0.3 eV from the measured one on average and up to 1.1 eV off; no alloy or metallic compound was checked, and of magnetic compounds only two oxides, whose O vacancies were 0.3 and 0.9 eV too high."}, "notes": ["It is in a supercell of 54 atoms that repeats every 10.4 Å.", "In the compound the chemical potential of Sc is at most its element's, and wherever it is lower, the vacancy costs less by as much."], "caution": "The crystal's structure or ground state is in some doubt; see the notes after the results.", "values": {"formation_energy_with_its_atom_put_in_its_element_eV": 3.44, "the_same_with_no_atom_moved_eV": 3.64, "element_as": "hcp Sc (space group P6_3/mmc, ferromagnetic in r²SCAN, unlike the real metal; the moments lower that metal by about 40 meV per Sc atom)", "change_of_net_moment_muB": 0.0}, "structure": {"cell": {"a": 6.71, "c": 3.945}, "sites": [["Sc", "3f", 0.4231, 0, 0], ["Pd", "3g", 0.7515, 0, 0.5], ["Ge", "1a", 0, 0, 0], ["Ge", "2d", "1/3", "2/3", 0.5]], "relaxed_in": "r²SCAN", "starting_structure": "a calculated one from the Materials Project"}, "ground_state": {"method": "r²SCAN", "program": "dft", "energy_above_hull_meV_per_atom": 0, "magnetic_order": "none"}, "notes_on_the_results": {"notes": ["Relaxing moves the nearest atoms: 5 Ge by 0.07 to 0.33 Å inwards; 6 Pd by 0.04 Å outwards on average.", "A learned potential (PET-OMat) gave DFT its first guess, and found no other low minimum by pushing the atoms around this vacancy. From the undistorted crystal, DFT reached the same energy.", "The remaining notes are on the crystal's structure and ground state.", "Learned potentials relaxed some other structures of this formula and put them higher, and DFT didn't calculate them, so one may still be lower."]}, "run_times": {"this_property": ["The learned potential PET-OMat, relaxations of a supercell with a vacancy (53 atoms, 1 defect position): 24 s on 16 vCPUs (AMD EPYC).", "r²SCAN relaxation in a fixed cell, 3 runs (3×3×3 k-mesh): from 57 s (54 atoms, 4 steps) to 64 s (53 atoms, 5 steps) on 16 vCPUs (AMD EPYC), summing to 3.0 min.", "r²SCAN single point, 7 runs: from 44 s (53 atoms, 3×3×3 k-mesh) to 2.8 min (53 atoms, 175 k-points) on 16 vCPUs (AMD EPYC), summing to 10 min.", "r²SCAN single point (9 atoms, 162 k-points): 16 s on 4 vCPUs (AMD EPYC).", "Together these used 3.6 vCPU-hours.", "Its runs, timed or not, include those on the perfect crystal, but not any shared ones behind its element's energy."]}}